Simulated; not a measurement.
{"formula": "LaCo3SiB", "space_group": "P6/mmm", "property": "electric field gradients and quadrupole couplings", "method": {"name": "r²SCAN", "program": "dft", "known_error": "In our tests on 74 crystals, none a known magnet or with a U, 83 quadrupole couplings lay typically 10% from the measured ones, but small ones can be far off, and in four salts with nearly degenerate d orbitals Fe's Mössbauer splittings were mostly 1.6 to 3 times too large."}, "notes": ["The gradients are for atoms at rest. Vzz is the tensor's principal value of largest size. A coupling is the size of eQVzz/h, for the isotope's tabulated quadrupole moment Q (Stone, IAEA, INDC(NDS)-0833, 2021). A site's number counts its element's sites in the structure's order.", "The gradients are those of the magnetic state, whose order, uneven filling of the orbitals or slight distortion can give a site a gradient or an asymmetry that the structure's symmetry forbids. Where it makes a site's atoms differ, the largest is given. An NQR line leaves out the hyperfine field of that order, which would split it.", "The remaining notes are on the crystal's structure and ground state.", "r²SCAN puts the magnetic metals Cr, Fe and Co too low in energy beside many of their compounds, so one that has been made can seem unstable, most of all where that element is among its competing phases."], "caution": "Some of these results are doubtful; see the notes after them.", "values": {"sites": {"La1": {"Vzz_1e21_V_per_m2": 26.6, "asymmetry": 0.0, "isotope": "139La", "quadrupole_coupling_size_MHz": 132, "highest_NQR_line_MHz": 28.4}, "La2": {"Vzz_1e21_V_per_m2": 42.4, "asymmetry": 0.0, "isotope": "139La", "quadrupole_coupling_size_MHz": 211, "highest_NQR_line_MHz": 45.2}, "Co": {"Vzz_1e21_V_per_m2": 1.11, "asymmetry": 0.47, "isotope": "59Co", "quadrupole_coupling_size_MHz": 11.3, "highest_NQR_line_MHz": 2.36}, "Si": {"Vzz_1e21_V_per_m2": -3.62, "asymmetry": 0.0}, "B": {"Vzz_1e21_V_per_m2": -0.05, "asymmetry": 0.0, "Vzz_axis": "along c", "isotope": "11B", "quadrupole_coupling_size_MHz": 0.051, "highest_NQR_line_MHz": 0.025}}}, "structure": {"cell": {"a": 5.25, "c": 6.378}, "sites": [["La", "1a", 0, 0, 0], ["La", "1b", 0, 0, 0.5], ["Co", "6i", 0.5, 0, 0.2837], ["Si", "2c", "1/3", "2/3", 0], ["B", "2d", "1/3", "2/3", 0.5]], "relaxed_in": "r²SCAN", "starting_structure": "a calculated one, made by putting other elements into a structure from the Materials Project or the Crystallography Open Database and relaxing it with the learned potential PET-OMat"}, "ground_state": {"method": "r²SCAN", "program": "dft", "energy_above_hull_meV_per_atom": 55, "magnetic_order": "antiferromagnetic"}, "notes_on_the_results": {"notes": ["By Löwdin's projections, B's p orbital along the axis of Vzz holds 0.92 electrons, and the two across it 0.91 each on average. These counts move charge from anions to cations, so they compare only between sites with like neighbours, and to about 0.03 electron. In our tests an imbalance of under 0.2 electron followed the gradient poorly.", "At La1, La2, Co and Si, a coarser mesh of k-points may change the gradient by up to a quarter, or by 0.04 × 10²¹ V/m² where it is small.", "The remaining notes are on the crystal's structure and ground state.", "DFT often gives a metal weak moments that the real one lacks, so this one's may not be real."]}, "run_times": {"this_property": ["r²SCAN single point with electric field gradients, 2 runs (24 atoms, spin-polarised): 30 s (400 k-points) and 58 s (720 k-points) on 16 vCPUs (AMD EPYC).", "r²SCAN single point (24 atoms, 400 k-points, spin-polarised): 42 s on 16 vCPUs (AMD EPYC).", "Together these used 35 vCPU-minutes."]}}